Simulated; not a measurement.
{"material": "amorphous Si₈₁B₁₉ oxynitride with 50% N", "family": "silicate glasses and oxynitrides", "design": {"base": "Si", "second": "B", "second_percent": 19, "third": null, "third_percent": 0, "fourth": null, "fourth_percent": 0, "nitrogen": 50}, "nominal_atomic_percent": {"B": 7.53, "N": 30.19, "O": 30.19, "Si": 32.09}, "method": "One cell of this glass, which learned potentials quenched from the melt and DFT then relaxed. One cell's values scatter about the glass's. Springs kept the hot anions from pairing. So fast a quench leaves more disorder than a real glass has, and the composition may really crystallise or unmix. VASP then calculated the cells in r²SCAN+rVV10 at one k-point, without spin. A learned potential proposes how the ions follow a strain or a field, and directions in which it slides are pinned. That can leave one cell's modulus a fifth too high. The moduli are Voigt's averages, an upper bound. Neighbours are counted within 1.32 times the cation's usual distance to its three nearest anions, and their means are over the cations. The mean bond length averages each kind of bond's median. The formation energy is from the elements' crystals and molecules, with no correction. The electrons' responses are plain r²SCAN's. The spectrum is of independent electrons on a finer mesh, with the empty bands raised by HSE06's shift. Tauc's line is fitted where α is 30,000 to 200,000 per cm, and no gap is given where it ends well below the cells' lowest transitions. The index is at 633 nm, from ε∞ in a finite field, with that spectrum's dispersion.", "check_against_measurements": {"summary": "Against measurements on dense films and bulk glasses of oxides and oxynitrides, this method's mean error, and its root-mean-square error in a change, were: density 1% low and 5% (45 cases); Young's modulus 18% low and 21% (29 cases); index 1% high and 3% (34 cases); dielectric constant κ 3% low and 37% (76 cases); Tauc gap 13% low and 23% (31 cases, and 1 with no value). Over amorphous materials of all sorts, they were 1% high and 2% for 50 bond lengths, and 1% high and 13% for 53 coordination numbers. No formation energy or thermal conductivity was compared.", "properties": {"density": {"bar": "met", "least_change_taken_as_resolved": "12%"}, "Young's modulus": {"bar": "missed, with an error in a change of 21% (23% among films), against a bar of 11% and 64% for predicting no change", "least_change_taken_as_resolved": "26%"}, "refractive index": {"bar": "missed, with an error in a change of 4.1% among films, against a bar of 3.5% and 19% for predicting no change", "least_change_taken_as_resolved": "7%"}, "dielectric constant κ": {"bar": "missed, with an error in a change of 37% (45% among films), against a bar of 15% and 90% for predicting no change", "least_change_taken_as_resolved": "57%"}, "Tauc gap": {"bar": "missed, with an error in a change of 23%, against a bar of 9% and 39% for predicting no change", "least_change_taken_as_resolved": "26%"}, "mean bond length": {"bar": "missed, with an error in a change of 2.7% among films, against a bar of 2% and 22% for predicting no change", "least_change_taken_as_resolved": "4%"}, "mean coordination number": {"bar": "missed, with an error in a change of 13% (15% among films), against a bar of 10% and 69% for predicting no change", "least_change_taken_as_resolved": "17%"}}}, "caution": "Some of these results are doubtful; see the notes after them.", "atoms_in_the_cell": {"B": 8, "N": 30, "O": 31, "Si": 32}, "density_g_per_cm3": 2.357, "youngs_modulus_gpa": 95.155, "mean_coordination": 3.75, "mean_bond_length_angstrom": 1.646, "formation_energy_ev_per_atom": -1.82, "static_dielectric_constant": 5.151, "refractive_index": 1.686, "tauc_gap_ev": 4.907, "bulk_modulus_gpa": 53.767, "shear_modulus_gpa": 39.482, "electronic_dielectric_constant": 2.783, "hse06_gap_between_levels_at_gamma_ev": 3.926, "failures": [], "structure_from_the_learned_potential": {"cubic_cell_side_angstrom": 11.078, "positions_angstrom": {"B": [[10.386, 8.505, 6.926], [5.527, 10.293, 9.967], [2.392, 4.526, 2.766], [4.169, 6.819, 0.915], [2.398, 6.918, 10.258], [0.121, 8.878, 2.471], [2.107, 0.612, 8.708], [9.795, 9.509, 9.229]], "N": [[6.003, 7.072, 4.238], [5.897, 1.145, 1.835], [9.799, 1.419, 7.986], [8.548, 0.201, 1.389], [4.168, 4.026, 8.141], [0.165, 7.55, 2.803], [4.499, 1.769, 4.247], [10.438, 1.76, 10.831], [1.794, 5.25, 7.139], [0.755, 0.525, 1.309], [10.084, 9.653, 7.786], [7.688, 1.669, 10.263], [9.771, 8.216, 9.844], [8.834, 9.81, 3.854], [5.793, 10.554, 0.152], [10.912, 7.318, 7.443], [6.954, 2.092, 4.389], [0.657, 9.983, 3.37], [10.295, 9.361, 1.354], [2.379, 5.379, 10.129], [3.53, 0.949, 8.314], [7.377, 8.329, 6.217], [9.617, 10.658, 10.048], [2.698, 2.589, 6.135], [8.461, 3.495, 6.484], [10.239, 8.58, 5.441], [8.762, 6.991, 4.042], [1.821, 3.126, 8.438], [1.455, 7.707, 9.663], [2.517, 3.794, 3.787]], "O": [[5.882, 3.278, 6.254], [1.219, 0.236, 7.74], [2.279, 5.197, 1.667], [1.823, 0.68, 10.009], [7.061, 5.759, 2.036], [4.302, 7.413, 2.131], [1.947, 1.163, 3.796], [3.439, 7.434, 11.043], [3.829, 8.693, 4.382], [5.437, 3.756, 2.602], [0.011, 3.148, 6.224], [6.414, 3.721, 0.299], [10.63, 0.182, 5.677], [7.359, 4.752, 4.345], [4.681, 7.613, 6.623], [9.433, 6.451, 0.644], [10.551, 5.675, 9.414], [2.073, 7.767, 6.072], [4.813, 5.631, 0.677], [6.239, 5.725, 6.871], [5.585, 0.613, 6.615], [5.579, 9.57, 2.715], [8.757, 4.177, 10.432], [0.065, 4.533, 0.556], [0.228, 6.049, 5.116], [8.001, 8.551, 1.245], [5.339, 10.081, 8.723], [1.99, 2.894, 0.309], [3.556, 9.899, 6.702], [3.317, 10.825, 2.015], [6.759, 3.869, 8.753]], "Si": [[10.49, 7.092, 4.171], [10.732, 0.072, 7.321], [9.396, 8.055, 0.434], [8.462, 8.443, 4.991], [8.685, 9.756, 2.157], [4.481, 10.898, 7.519], [1.026, 1.61, 0.015], [5.747, 4.364, 7.596], [7.412, 3.491, 5.274], [2.581, 4.694, 8.621], [9.934, 5.2, 10.815], [1.657, 4.485, 0.3], [4.937, 10.75, 1.778], [7.124, 0.755, 0.611], [2.876, 2.325, 4.457], [5.935, 4.763, 1.423], [9.73, 2.69, 6.908], [11.045, 7.221, 9.151], [7.34, 6.178, 3.589], [3.302, 2.535, 7.759], [1.722, 0.066, 2.624], [3.499, 8.46, 5.943], [10.227, 0.058, 0.613], [1.443, 3.59, 6.791], [10.482, 10.083, 4.535], [5.649, 1.75, 5.483], [5.733, 2.249, 3.116], [6.162, 7.211, 6.052], [9.347, 1.224, 9.674], [1.019, 6.583, 6.451], [4.973, 8.156, 3.371], [7.391, 3.384, 10.159]]}}, "structure_relaxed_by_dft": {"cubic_cell_side_angstrom": 11.023, "positions_angstrom": {"B": [[10.327, 8.436, 6.885], [5.503, 10.178, 9.901], [2.38, 4.519, 2.833], [4.159, 6.833, 0.865], [2.35, 6.933, 10.212], [0.14, 8.81, 2.429], [2.117, 0.581, 8.704], [9.718, 9.445, 9.172]], "N": [[5.965, 7.059, 4.2], [5.864, 1.159, 1.796], [9.731, 1.409, 7.899], [8.511, 0.233, 1.374], [4.183, 3.997, 8.149], [0.175, 7.491, 2.766], [4.484, 1.757, 4.211], [10.394, 1.779, 10.736], [1.789, 5.206, 7.117], [0.724, 0.547, 1.319], [10.033, 9.584, 7.738], [7.637, 1.654, 10.174], [9.637, 8.154, 9.787], [8.79, 9.78, 3.843], [5.767, 10.488, 0.133], [10.81, 7.233, 7.41], [6.944, 2.084, 4.35], [0.666, 9.91, 3.347], [10.23, 9.316, 1.331], [2.351, 5.38, 10.104], [3.551, 0.906, 8.323], [7.351, 8.294, 6.196], [9.577, 10.609, 9.974], [2.746, 2.525, 6.143], [8.483, 3.569, 6.404], [10.205, 8.516, 5.399], [8.716, 6.957, 4.002], [1.841, 3.094, 8.416], [1.365, 7.688, 9.666], [2.451, 3.8, 3.877]], "O": [[5.886, 3.242, 6.246], [1.218, 0.228, 7.735], [2.313, 5.178, 1.719], [1.837, 0.66, 10.003], [7.005, 5.742, 1.986], [4.304, 7.434, 2.07], [1.928, 1.162, 3.786], [3.432, 7.461, 10.934], [3.764, 8.645, 4.329], [5.358, 3.757, 2.579], [0.073, 3.074, 6.154], [6.332, 3.684, 0.278], [10.601, 0.174, 5.642], [7.272, 4.734, 4.288], [4.634, 7.562, 6.561], [9.366, 6.422, 0.675], [10.471, 5.605, 9.399], [2.02, 7.733, 6.059], [4.767, 5.627, 0.631], [6.211, 5.703, 6.823], [5.579, 0.595, 6.578], [5.566, 9.571, 2.726], [8.709, 4.124, 10.494], [0.086, 4.531, 0.634], [0.223, 5.977, 5.079], [7.926, 8.528, 1.259], [5.332, 9.954, 8.653], [2.008, 2.891, 0.339], [3.531, 9.858, 6.638], [3.292, 10.786, 1.987], [6.804, 3.892, 8.695]], "Si": [[10.451, 7.034, 4.13], [10.686, 0.059, 7.287], [9.312, 8.02, 0.441], [8.424, 8.408, 4.957], [8.634, 9.742, 2.153], [4.477, 10.818, 7.478], [1.024, 1.618, 0.025], [5.743, 4.348, 7.565], [7.404, 3.486, 5.222], [2.576, 4.667, 8.607], [9.884, 5.157, 10.824], [1.676, 4.483, 0.348], [4.91, 10.717, 1.752], [7.089, 0.76, 0.584], [2.87, 2.302, 4.46], [5.872, 4.746, 1.39], [9.703, 2.681, 6.816], [10.927, 7.162, 9.116], [7.292, 6.162, 3.54], [3.333, 2.495, 7.771], [1.705, 0.066, 2.615], [3.449, 8.414, 5.892], [10.176, 0.065, 0.595], [1.483, 3.538, 6.756], [10.439, 10.026, 4.504], [5.64, 1.732, 5.44], [5.707, 2.253, 3.085], [6.129, 7.183, 6.01], [9.299, 1.222, 9.592], [0.988, 6.518, 6.426], [4.947, 8.148, 3.341], [7.352, 3.362, 10.116]]}}, "notes_on_the_results": {"known_limit": "Over the 6 cells of amorphous Si₈₁B₁₉ oxynitride with 50% N, 8 of the 45 B atoms have only two neighbours. The learned potential's fast quench often leaves such atoms, so boron's coordination here, and the properties that depend on it, needn't be a real glass's."}, "run_times": ["melt and quench on the learned potential PET-MAD-S 1.6 (with VASP's single points, to correct its pressure), 6 runs (96 to 101 atoms): 6,659 to 8,350 s each on 4 vCPUs (AMD EPYC).", "r²SCAN+rVV10 relaxation in VASP, 6 runs (96 to 101 atoms): 214 to 578 s each on 16 vCPUs (AMD EPYC, Intel Xeon).", "r²SCAN response to a field in VASP, 4 runs (96 to 101 atoms): 630 to 1,357 s each on 16 vCPUs (AMD EPYC, Intel Xeon).", "r²SCAN+rVV10 force constants in VASP, 4 runs (96 to 101 atoms): 270 to 618 s each on 16 vCPUs (AMD EPYC, Intel Xeon).", "r²SCAN+rVV10 elastic constants in VASP, 6 runs (96 to 101 atoms): 465 to 1,030 s each on 16 vCPUs (AMD EPYC).", "HSE06 levels in VASP, 4 runs (96 to 101 atoms): 73 to 120 s each on 16 vCPUs (AMD EPYC).", "r²SCAN optical spectrum in VASP, 4 runs (96 to 101 atoms): 293 to 480 s each on 16 vCPUs (AMD EPYC, Intel Xeon).", "r²SCAN response to a field in VASP (again, by damped steps, as the Born charges had missed their sum rule) (101 atoms): 1,759 s on 16 vCPUs (AMD EPYC)."]}